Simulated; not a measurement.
{"series": "Guests put into the same voids of amorphous W₄N, in which only the guest changes", "guest": "Re", "host": "amorphous W₄N", "what": "One extra Re atom, put in turn into each cell's roomiest void and the roomiest that lies 4.5 Å or more from that, and the lowest way that was found out of the place in which it comes to rest. That can be the site of a host atom, which it has pushed away. These are single hops, often uphill or with neighbours moving too, and not a path across the film.", "method": "Plane-wave PAW DFT in our DFT code, in neutral cells at the host's own lattice, with a Gaussian smearing of 0.1 eV and no vibrational terms. r²SCAN relaxed the atoms to about 0.025 eV/Å, and ran climbing-image elastic bands to 0.06, at the one k-point (¼, ¼, ¼) and without the program's default test that a top has only one unstable direction. Its energies are single points with a search for lower electronic states, on a shifted 2×2×2 mesh, with a smooth cutoff centred on 510 eV, and are extrapolated to no smearing. PBEsol and RPBE have the same structures, scaled to the host's volume in that functional, with no relaxation or search of their own, so a very low barrier can come out negative. They start from r²SCAN's state, or for a foreign guest from V to Ni afresh, with a moment on it.", "search": "The learned potential PET-MAD-S 1.6 let the guest fall, up to six times, to any lower state that it found within 2 Å or behind a barrier under 0.3 eV. It then pulled it in up to 16 directions until it rested in a well 2 Å or more away, and relaxed up to six of those paths. r²SCAN ran up to four of the lowest. From r²SCAN's start, another learned potential then made bands to up to 32 points around the guest, and r²SCAN ran up to three of the lowest. Where r²SCAN met a lower start, both searches proposed again from there, for up to six rounds in all. r²SCAN's lowest band from the last start that moves the guest 1.8 Å or more is given, with any that ends in a well preferred.", "definitions": "The solution energy is the cell's with the guest, less the host's and that of an atom of the guest's element. Where the host relaxed to a lower state once the guest was taken out, that state is the reference (host_settled_by_eV). The barrier is the path's top over its start, and the top over the element is the sum of those two. Any settling of the glass along the path counts in its top and end. An element's reference is its crystal, relaxed in each functional: hexagonal close-packed Re. A rate is (kT/h) exp(−barrier/kT), with that prefactor assumed, for a guest that is already at the start. It ignores the hop back, and so is no rate of diffusion. Neighbours lie within 0.45 Å of the sum of the two covalent radii. Charges and volumes are Bader's, and are null where the program warned of unstable basins at or beside the guest, and for Be, whose charges proved erratic. Moments are Hirshfeld's, and in a host that is otherwise no magnet a small one on the cell alone may be an artefact. atoms_near lists those within 3.6 Å of the guest, by their x, y and z from it in Å. band is at the one k-point, and gives each image's distance of the guest from its start in Å, and its energy in eV. Of the other bands, an unfinished one was usually stopped as too high, so its top is no saddle, and one to no well ends under 0.05 eV below its top. band's_warnings are the program's own codes. estimated_change_at_a_relaxed_volume_eV comes from the pressures and the bulk modulus, and isn't included in any value.", "lab_check": "This missed its check. It rests on three loose measurements of Cu's activation energy, with a mark of 25% on average. The last probably includes the energy of solution, and our mean top over the element is 58% under it. We found no value that we could use for amorphous Ta–N, Ta–Si–N, Ti–Si–N, W–N or a carbide. In 32 scored cases in metallic glasses the same barrier was on average 53% off, and too low in all. So these single hops' barriers and rates shouldn't be taken for those of long-range diffusion. No solution energy was checked.", "known_errors": "Sites differ, so in nitrides and carbides a case's mean solution energy has a standard error of about 0.24 eV (34% of its typical size), and its mean barrier one of 0.23 eV (18%). In other hosts those are 0.16 eV (26%) and 0.18 eV (16%). A missed path leaves a barrier too high, and a missed site leaves a solution energy too high and usually its barrier too low. A settling of the glass that no run exposed counts as binding, and leaves a solution energy too low. The later rounds of the search lowered the first round's top by over 0.1 eV in 161 of 791 voids. In 5% of hops the motion across the top is chiefly the host's, so the barrier of the guest's own step may differ. In 15 cases, a search twice as hard from another seed moved 90 solution energies by a mean of 0.24 eV (31% of their mean size): 22 down and 14 up by over 0.1 eV, and at worst by 2.0. It moved 88 barriers by a mean of 0.29 eV (22% of their mean size): 22 down and 24 up by over 0.1 eV, and at worst by 2.5. It moved those 15 cases' mean barriers by a mean of 0.16 eV (12% of their mean size). Going from the one k-point to the mesh moved 1309 barriers of voids and vacancies by a mean of 0.05 eV (5% of their mean size), and a 3×3×3 mesh then moved 16 voids' barriers by a mean of 0.02 eV (1% of their mean size). VASP's r²SCAN, on the same structures, differed from 23 barriers by a mean of 0.005 eV (0.5% of their mean size). The test of a top's order left 13 voids' barriers unchanged, 12 of them in metallic glasses. Three more, in trial cells of nitrides, gave no comparison, as the repeat found a lower start. No larger cell was tried.", "the_host": {"cells": "3 periodic cells with no surface, chosen from four or five for a low energy and no strong Bragg peak, though so small a cell can be partly ordered or demixed. Learned potentials quenched them from the melt (NEP89, under 1 GPa, at about 200 and 600 K/ps; PET-MAD-S 1.6 at about 1000 K/ps), with springs to keep hot anions from pairing. The learned PET-MAD-S 1.6 annealed each briefly and kept whichever of 550 or more local disturbances, swaps of unlike atoms among them, lowered it, and r²SCAN relaxed it to about zero stress. Such a glass can still settle further, and a deposited film can be more porous, less pure or crystalline.", "atoms_in_a_cell": {"N": 20, "W": 80}, "in_r²SCAN_without_spin": {"density_g_cm3": 17.42, "one_cell's_rough_bulk_modulus_GPa": 300, "states_at_the_Fermi_level_per_eV_and_atom": 0.53, "mean_Bader_charges_e": {"N": -1.56, "W": 0.39}}}, "over_the_voids": {"solution_energy_eV": {"count": 6, "mean": {"r²SCAN": 1.25, "PBEsol": 1.16, "RPBE": 1.22}, "r²SCAN's_range": [-0.47], "r²SCAN's_standard_error": 0.48, "methods'_agreement_beyond_0.05_eV": {"on_each_member's_sign": {"agree": 6, "disagree": 0}, "on_each_pair's_order": {"agree": 14, "disagree": 0, "too_close_to_tell": 1}}}, "barrier_eV": {"count": 6, "mean": {"r²SCAN": 1.79, "PBEsol": 1.78, "RPBE": 1.65}, "r²SCAN's_range": [0.58, 3.07], "r²SCAN's_standard_error": 0.41, "methods'_agreement_beyond_0.05_eV": {"on_each_member's_sign": {"agree": 6, "disagree": 0}, "on_each_pair's_order": {"agree": 12, "disagree": 1, "too_close_to_tell": 2}}}, "top_over_the_element_eV": {"count": 6, "mean": {"r²SCAN": 3.04, "PBEsol": 2.94, "RPBE": 2.87}, "r²SCAN's_range": [4.19], "r²SCAN's_standard_error": 0.38, "methods'_agreement_beyond_0.05_eV": {"on_each_member's_sign": {"agree": 6, "disagree": 0}, "on_each_pair's_order": {"agree": 13, "disagree": 1, "too_close_to_tell": 1}}}}, "voids": [{"cell": 1, "solution_energy_eV": {"r²SCAN": 1.13, "PBEsol": 1.13, "RPBE": 0.98}, "barrier_eV": {"r²SCAN": 3.07, "PBEsol": 3.01, "RPBE": 2.81}, "top_over_the_element_eV": {"r²SCAN": 4.19, "PBEsol": 4.14, "RPBE": 3.79}, "end_over_start_eV": {"r²SCAN": 2.67, "PBEsol": 2.71, "RPBE": 2.49}, "log10_of_the_hop's_rate_per_s": {"100 °C": {"r²SCAN": -28.5, "PBEsol": -27.7, "RPBE": -25.1, "spread": 3.4}, "400 °C": {"r²SCAN": -9.8, "PBEsol": -9.4, "RPBE": -7.9, "spread": 1.9}}, "in_r²SCAN": {"start's_distance_from_the_void_Å": 1.0, "at_the_start": {"neighbours": {"W": {"count": 12, "shortest_Å": 2.45, "mean_Å": 2.83}}, "charge_e": -0.81, "volume_Å³": 16.8, "moment_μB": 0.0, "atoms_near": "W 2.03 0.06 1.36; W -2.09 -0.09 -1.37; W 1.98 0.27 -1.66; W 0.09 -2.20 -1.39; W -0.54 -2.30 1.13; W -0.54 2.21 1.38; W -0.76 2.11 -1.66; W -2.50 -0.06 1.26; W -0.13 -0.17 3.04; W 2.11 2.36 -0.18; N 0.24 3.20 -0.24; N -1.23 -1.33 -2.69; N -1.67 1.07 2.60; W 0.02 0.18 -3.34; W 2.54 -2.19 -0.23"}, "host_atoms_displaced_over_1_Å_at_the_start": {"N": 1}, "rise_in_the_cell's_pressure_on_insertion_GPa": 3.28, "estimated_change_at_a_relaxed_volume_eV": {"solution_energy": -0.17, "barrier": -0.14}, "at_the_top": {"neighbours": {"N": {"count": 1, "shortest_Å": 2.03, "mean_Å": 2.03}, "W": {"count": 10, "shortest_Å": 2.43, "mean_Å": 2.79}}, "charge_e": -0.4, "volume_Å³": 16.6, "moment_μB": 0.0}, "moving_most_across_the_top": "the guest", "at_the_end": {"neighbours": {"N": {"count": 1, "shortest_Å": 2.05, "mean_Å": 2.05}, "W": {"count": 11, "shortest_Å": 2.49, "mean_Å": 2.83}}, "charge_e": -0.52, "volume_Å³": 16.3, "moment_μB": 0.0}, "jump_Å": 2.24, "neighbours_left_behind": 5, "other_atoms_that_moved_over_1_Å": ["W 1.4"], "band": [[0.0, 0.0], [0.1, 0.33], [0.4, 1.0], [0.9, 1.65], [1.2, 2.45], [1.6, 2.99], [2.2, 2.58]], "other_bands'_tops_eV": ["3.33", "3.35", "3.41", "3.46 (unfinished)", "4.33 (unfinished)"], "moved_with_spin": false, "rise_in_the_cell's_pressure_from_start_to_top_GPa": 1.18}}, {"cell": 1, "solution_energy_eV": {"PBEsol": 2.35, "RPBE": 2.26}, "barrier_eV": {"PBEsol": 1.36, "RPBE": 1.16}, "top_over_the_element_eV": {"PBEsol": 3.71, "RPBE": 3.41}, "end_over_start_eV": {"PBEsol": -1.14, "RPBE": -1.04}, "log10_of_the_hop's_rate_per_s": {"100 °C": {"r²SCAN": -5.1, "PBEsol": -5.5, "RPBE": -2.7, "spread": 2.8}, "400 °C": {"r²SCAN": 3.1, "PBEsol": 3.0, "RPBE": 4.5, "spread": 1.5}}, "in_r²SCAN": {"start's_distance_from_the_void_Å": 0.7, "at_the_start": {"neighbours": {"N": {"count": 2, "shortest_Å": 2.13, "mean_Å": 2.14}, "W": {"count": 12, "shortest_Å": 2.44, "mean_Å": 2.93}}, "charge_e": -0.16, "volume_Å³": 16.2, "moment_μB": 0.0, "atoms_near": "N -1.17 1.46 -1.01; N 1.75 1.19 0.41; W -1.68 -1.69 -0.54; W 2.25 -0.99 0.59; W -0.01 -1.62 2.16; W -1.73 1.93 0.90; W -0.40 0.69 -2.74; W 1.10 1.47 2.28; W 0.62 2.85 -0.34; W 1.81 -1.32 -2.00; W -2.61 -0.58 1.54; W 2.56 1.22 -1.49; W 0.52 -3.16 -0.14; N 0.42 0.00 3.46; W -3.12 0.72 -1.44"}, "host_atoms_displaced_over_1_Å_at_the_start": {}, "rise_in_the_cell's_pressure_on_insertion_GPa": 3.96, "estimated_change_at_a_relaxed_volume_eV": {"solution_energy": -0.25, "barrier": -0.04}, "at_the_top": {"neighbours": {"N": {"count": 1, "shortest_Å": 2.42, "mean_Å": 2.42}, "W": {"count": 9, "shortest_Å": 2.46, "mean_Å": 2.87}}, "charge_e": -0.26, "volume_Å³": 17.3, "moment_μB": 0.0}, "moving_most_across_the_top": "the guest", "at_the_end": {"neighbours": {"N": {"count": 2, "shortest_Å": 2.21, "mean_Å": 2.21}, "W": {"count": 11, "shortest_Å": 2.47, "mean_Å": 2.87}}, "charge_e": -0.16, "volume_Å³": 15.5, "moment_μB": 0.0}, "jump_Å": 2.45, "neighbours_left_behind": 8, "other_atoms_that_moved_over_1_Å": ["W 1.5"], "band": [[0.0, 0.0], [0.1, 0.07], [0.1, 0.16], [0.1, 0.2], [0.1, 0.16], [0.2, 0.14], [0.7, 0.26], [1.1, 0.63], [1.6, 1.24], [2.3, -0.53], [2.5, -1.04]], "other_bands'_tops_eV": ["1.24", "1.24", "1.60 (unfinished)", "1.72 (unfinished)", "1.83 (unfinished)"], "moved_with_spin": false, "rise_in_the_cell's_pressure_from_start_to_top_GPa": 0.32}}, {"cell": 2, "solution_energy_eV": {"PBEsol": 2.34, "RPBE": 2.24}, "barrier_eV": {"PBEsol": 1.44, "RPBE": 1.17}, "top_over_the_element_eV": {"PBEsol": 3.78, "RPBE": 3.41}, "end_over_start_eV": {"PBEsol": 0.91, "RPBE": 0.69}, "log10_of_the_hop's_rate_per_s": {"100 °C": {"r²SCAN": -4.5, "PBEsol": -6.5, "RPBE": -2.9, "spread": 3.6}, "400 °C": {"r²SCAN": 3.5, "PBEsol": 2.4, "RPBE": 4.4, "spread": 2.0}}, "in_r²SCAN": {"start's_distance_from_the_void_Å": 0.7, "at_the_start": {"neighbours": {"N": {"count": 1, "shortest_Å": 2.09, "mean_Å": 2.09}, "W": {"count": 11, "shortest_Å": 2.48, "mean_Å": 2.81}}, "charge_e": -0.53, "volume_Å³": 16.6, "moment_μB": 0.0}, "host_atoms_displaced_over_1_Å_at_the_start": {"N": 1}, "rise_in_the_cell's_pressure_on_insertion_GPa": 3.25, "estimated_change_at_a_relaxed_volume_eV": {"solution_energy": -0.17, "barrier": -0.16}, "at_the_top": {"neighbours": {"W": {"count": 11, "shortest_Å": 2.4, "mean_Å": 2.85}}, "charge_e": -0.67, "volume_Å³": 17.8, "moment_μB": 0.0, "atoms_near": "W -1.63 -0.71 1.61; W 1.35 -1.40 -1.44; W -0.81 2.32 -0.41; W 0.91 -2.25 1.23; W -1.01 -2.65 -0.66; W 2.04 2.09 0.05; N 1.61 1.47 2.05; W 2.67 -0.17 1.37; W -0.85 -0.04 -2.89; W 1.32 1.40 -2.37; W -2.93 -0.53 -0.87; W 0.36 0.14 3.24; N -0.57 2.14 -2.44"}, "moving_most_across_the_top": "W, 2.4 Å from the guest", "at_the_end": {"neighbours": {"W": {"count": 10, "shortest_Å": 2.39, "mean_Å": 2.81}}, "charge_e": -0.82, "volume_Å³": 17.9, "moment_μB": 0.0}, "jump_Å": 2.37, "neighbours_left_behind": 7, "other_atoms_that_moved_over_1_Å": ["W 1.4", "W 1.0"], "band": [[0.0, 0.0], [0.2, 0.33], [0.6, 0.64], [0.8, 0.84], [0.7, 0.11], [0.8, 0.15], [1.1], [0.9, 0.8], [1.1, 0.8], [1.4, 0.95], [2.4, 0.46]], "other_bands'_tops_eV": ["1.74", "2.42", "1.25 (unfinished)", "1.46 (unfinished)", "1.65 (unfinished)"], "moved_with_spin": false, "rise_in_the_cell's_pressure_from_start_to_top_GPa": 1.33}}, {"cell": 2, "solution_energy_eV": {"r²SCAN": 1.96, "PBEsol": 1.81, "RPBE": 1.88}, "barrier_eV": {"r²SCAN": 0.58, "PBEsol": 0.65, "RPBE": 0.53}, "top_over_the_element_eV": {"r²SCAN": 2.54, "PBEsol": 2.46, "RPBE": 2.41}, "end_over_start_eV": {"r²SCAN": -1.07, "PBEsol": -0.86, "RPBE": -1.04}, "log10_of_the_hop's_rate_per_s": {"100 °C": {"r²SCAN": 5.0, "PBEsol": 4.1, "RPBE": 5.7, "spread": 1.6}, "400 °C": {"r²SCAN": 8.8, "PBEsol": 8.3, "RPBE": 9.2, "spread": 0.9}}, "host_settled_by_eV": {"r²SCAN": 0.21}, "in_r²SCAN": {"start's_distance_from_the_void_Å": 1.0, "at_the_start": {"neighbours": {"N": {"count": 2, "shortest_Å": 2.0, "mean_Å": 2.06}, "W": {"count": 10, "shortest_Å": 2.47, "mean_Å": 2.85}}, "charge_e": 0.02, "volume_Å³": 16.3, "moment_μB": 0.0}, "host_atoms_displaced_over_1_Å_at_the_start": {"W": 1}, "rise_in_the_cell's_pressure_on_insertion_GPa": 3.16, "estimated_change_at_a_relaxed_volume_eV": {"solution_energy": -0.25, "barrier": -0.05}, "at_the_top": {"neighbours": {"N": {"count": 2, "shortest_Å": 2.07, "mean_Å": 2.19}, "W": {"count": 10, "shortest_Å": 2.47, "mean_Å": 2.91}}, "charge_e": -0.13, "volume_Å³": 16.8, "moment_μB": 0.0}, "moving_most_across_the_top": "the guest", "at_the_end": {"neighbours": {"W": {"count": 9, "shortest_Å": 2.48, "mean_Å": 2.7}}, "charge_e": -0.76, "volume_Å³": 17.8, "moment_μB": 0.0}, "jump_Å": 2.63, "neighbours_left_behind": 8, "other_atoms_that_moved_over_1_Å": ["N 1.1"], "band": [[0.0, 0.0], [0.1, 0.08], [0.7, 0.57], [1.2, 0.36], [1.6, 0.0], [1.9, 0.13], [2.2, -0.25], [2.5, -0.56], [2.6, -1.05]], "other_bands'_tops_eV": ["0.59", "1.82 (unfinished)", "3.10 (unfinished)"], "moved_with_spin": false, "rise_in_the_cell's_pressure_from_start_to_top_GPa": 0.41}}, {"cell": 3, "solution_energy_eV": {"PBEsol": 0.14, "RPBE": 0.31}, "barrier_eV": {"PBEsol": 1.32, "RPBE": 1.51}, "top_over_the_element_eV": {"PBEsol": 1.46, "RPBE": 1.82}, "end_over_start_eV": {"PBEsol": 0.82, "RPBE": 0.97}, "log10_of_the_hop's_rate_per_s": {"100 °C": {"r²SCAN": -7.7, "PBEsol": -5.0, "RPBE": -7.5, "spread": 2.7}, "400 °C": {"r²SCAN": 1.7, "PBEsol": 3.2, "RPBE": 1.8, "spread": 1.5}}, "host_settled_by_eV": {"r²SCAN": 0.21}, "in_r²SCAN": {"start's_distance_from_the_void_Å": 1.8, "at_the_start": {"neighbours": {"N": {"count": 2, "shortest_Å": 1.98, "mean_Å": 2.08}, "W": {"count": 8, "shortest_Å": 2.49, "mean_Å": 2.73}}, "charge_e": -0.07, "volume_Å³": 16.6, "moment_μB": 0.0}, "host_atoms_displaced_over_1_Å_at_the_start": {"N": 1, "W": 2}, "rise_in_the_cell's_pressure_on_insertion_GPa": 2.24, "estimated_change_at_a_relaxed_volume_eV": {"solution_energy": -0.11, "barrier": 0.05}, "at_the_top": {"neighbours": {"N": {"count": 4, "shortest_Å": 2.06, "mean_Å": 2.09}, "W": {"count": 10, "shortest_Å": 2.45, "mean_Å": 3.07}}, "charge_e": 0.85, "volume_Å³": 14.5, "moment_μB": 0.0}, "moving_most_across_the_top": "the guest", "at_the_end": {"neighbours": {"N": {"count": 4, "shortest_Å": 2.08, "mean_Å": 2.14}, "W": {"count": 10, "shortest_Å": 2.69, "mean_Å": 3.0}}, "charge_e": 0.67, "volume_Å³": 14.7, "moment_μB": 0.0}, "jump_Å": 2.13, "neighbours_left_behind": 5, "other_atoms_that_moved_over_1_Å": [], "band": [[0.0, 0.0], [0.1, 0.53], [0.7, 1.27], [1.1, 1.52], [1.5, 1.28], [1.9, 1.09], [2.1, 0.92]], "other_bands'_tops_eV": ["1.52", "1.88 (unfinished)", "1.89 (unfinished)", "1.90 (unfinished)", "2.26 (unfinished)"], "moved_with_spin": false, "rise_in_the_cell's_pressure_from_start_to_top_GPa": -0.64}}, {"cell": 3, "solution_energy_eV": {"r²SCAN": -0.47, "PBEsol": -0.78, "RPBE": -0.35}, "barrier_eV": {"r²SCAN": 2.96, "PBEsol": 2.89, "RPBE": 2.73}, "top_over_the_element_eV": {"r²SCAN": 2.5, "PBEsol": 2.11}, "end_over_start_eV": {"r²SCAN": 2.62, "PBEsol": 2.57, "RPBE": 2.47}, "log10_of_the_hop's_rate_per_s": {"100 °C": {"r²SCAN": -27.1, "PBEsol": -26.1, "RPBE": -24.0, "spread": 3.1}, "400 °C": {"r²SCAN": -9.0, "PBEsol": -8.5, "RPBE": -7.3, "spread": 1.7}}, "in_r²SCAN": {"start's_distance_from_the_void_Å": 0.5, "at_the_start": {"neighbours": {"W": {"count": 13, "shortest_Å": 2.55, "mean_Å": 2.9}}, "charge_e": -0.73, "volume_Å³": 17.4, "moment_μB": 0.0}, "host_atoms_displaced_over_1_Å_at_the_start": {"N": 2}, "rise_in_the_cell's_pressure_on_insertion_GPa": 1.34, "estimated_change_at_a_relaxed_volume_eV": {"solution_energy": -0.03, "barrier": -0.05}, "at_the_top": {"neighbours": {"W": {"count": 11, "shortest_Å": 2.42, "mean_Å": 2.93}}, "charge_e": -0.6, "volume_Å³": 18.3, "moment_μB": 0.0}, "moving_most_across_the_top": "the guest", "at_the_end": {"neighbours": {"N": {"count": 1, "shortest_Å": 2.18, "mean_Å": 2.18}, "W": {"count": 11, "shortest_Å": 2.54, "mean_Å": 2.86}}, "charge_e": -0.49, "volume_Å³": 17.6, "moment_μB": 0.0}, "jump_Å": 2.35, "neighbours_left_behind": 7, "other_atoms_that_moved_over_1_Å": ["W 1.9"], "band": [[0.0, 0.0], [0.1, 0.35], [0.3, 0.75], [0.8, 2.17], [1.3, 2.91], [1.8, 3.16], [2.2, 2.94], [2.4, 2.66]], "other_bands'_tops_eV": ["3.16", "3.16", "3.25", "3.76 (unfinished)", "6.33 (unfinished)"], "moved_with_spin": false, "rise_in_the_cell's_pressure_from_start_to_top_GPa": 0.93}}], "run_times": ["a search for paths on the learned potential PET-MAD-S 1.6 (101 atoms): 5,744 s on 16 vCPUs (AMD EPYC).", "r²SCAN relaxations and elastic bands in our DFT code, for a guest in a void, 17 runs (101 atoms): 34 to 262 s each on one H100.", "searches for saddles and their ends with a learned potential, and not DFT, 8 runs (101 atoms): 44 to 160 s each on one shared H100.", "searches for lower electronic states, and single points in r²SCAN, PBEsol and RPBE, in our DFT code, 8 runs (100 to 101 atoms): 29 to 94 s each on one H100.", "a search for paths on the learned potential PET-MAD-S 1.6, 3 runs (101 atoms): 1,567 to 2,479 s each on 4 vCPUs (AMD EPYC, Intel Xeon).", "r²SCAN relaxation of an element's crystal in our DFT code (2 atoms): 13 s on 8 vCPUs (AMD EPYC).", "PBEsol relaxation of an element's crystal in our DFT code (2 atoms): 9 s on 8 vCPUs (AMD EPYC).", "RPBE relaxation of an element's crystal in our DFT code (2 atoms): 10 s on 8 vCPUs (AMD EPYC).", "searches for lower electronic states, and single points in r²SCAN, PBEsol and RPBE, in our DFT code, 3 runs (100 atoms): 28 to 32 s each on one H200."]}